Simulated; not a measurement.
{"formula": "C15H17NO4", "space_group": "P2_1", "property": "Bader charges", "method": {"name": "r²SCAN+rVV10, with Bader's analysis of the density", "program": "our DFT code", "known_error": "In our tests on over 100 crystals, our DFT code's and VASP's mean charges of an element differed by 0.01 e in the median, and by about 0.3 e at most, in perchlorates, where our DFT code's match a calculation with all the electrons."}, "notes": ["Sites are numbered by element in the order of the structure's list, and are given only where an element's atoms differ by 0.05 e or more.", "A Bader charge is not an oxidation state: in a salt it's usually smaller, and in an alloy it also counts how the atoms share the space.", "Our own script averages the atoms' charges, and gives any maximum of the density on a bond between two like atoms of a non-metal or metalloid to those atoms.", "The remaining notes are on the crystal's structure and ground state.", "In a crystal of molecules, the gap in r²SCAN+rVV10 was typically 35 to 45% narrower than by G₀W₀ in our tests."], "values": {"mean_charges_e": {"C": 0.33, "H": 0.06, "O": -1.18, "N": -1.11}, "charges_of_unlike_sites_e": {"C1": 1.62, "C2": 0.38, "C3": 0.43, "C4": 0.38, "C5": 0.38, "C6": -0.03, "C7": -0.06, "C8": 0.01, "C9": 1.61, "C10": -0.07, "C11": -0.04, "C12": -0.01, "C13": -0.06, "C14": -0.04, "C15": 0.4, "H1": 0.07, "H2": 0.12, "H3": 0.05, "H4": 0.03, "H5": 0.05, "H6": 0.08, "H7": 0.04, "H8": 0.05, "H9": 0.05, "H10": 0.03, "H11": 0.06, "H12": 0.03, "H13": 0.04, "H14": 0.04, "H15": 0.05, "H16": 0.07, "H17": 0.09, "O1": -1.24, "O2": -1.16, "O3": -1.23, "O4": -1.1}, "mean_basin_volumes_Å3": {"C": 8.7, "H": 6.3, "O": 16.4, "N": 10.3}}, "structure": {"cell": {"a": 7.518, "b": 9.71, "c": 8.909, "beta": 95.87}, "sites": [["C", "2a", 0.0918, -0.0034, 0.1206], ["C", "2a", 0.096, 0.0875, 0.9811], ["C", "2a", 0.0997, 0, 0.3847], ["C", "2a", 0.1344, 0.4528, 0.1755], ["C", "2a", 0.1783, 0.9455, 0.7667], ["C", "2a", 0.2274, 0.4775, 0.3318], ["C", "2a", 0.2373, 0.6112, 0.3903], ["C", "2a", 0.279, 0.1586, 0.9771], ["C", "2a", 0.293, 0.8528, 0.8775], ["C", "2a", 0.3046, 0.3698, 0.4193], ["C", "2a", 0.3209, 0.6358, 0.534], ["C", "2a", 0.3184, 0.0494, 0.7298], ["C", "2a", 0.3895, 0.3951, 0.5634], ["C", "2a", 0.3965, 0.5278, 0.6218], ["C", "2a", 0.4032, 0.0743, 0.8899], ["H", "2a", 0.0207, 0.4369, 0.6252], ["H", "2a", -0.0029, 0.1678, 0.9957], ["H", "2a", 0.0912, 0.079, 0.4698], ["H", "2a", 0.1273, 0.3421, 0.1524], ["H", "2a", 0.114, 0.8863, 0.6724], ["H", "2a", 0.1765, 0.6947, 0.3219], ["H", "2a", 0.2178, 0.9358, 0.4121], ["H", "2a", 0.2122, 0.4985, 0.0909], ["H", "2a", 0.2594, 0.2586, 0.9215], ["H", "2a", 0.2583, 0.1422, 0.6782], ["H", "2a", 0.2983, 0.2659, 0.374], ["H", "2a", 0.3278, 0.7396, 0.579], ["H", "2a", 0.3399, 0.1776, 0.0915], ["H", "2a", 0.4143, 1.0054, 0.6592], ["H", "2a", 0.4503, 0.3109, 0.6302], ["H", "2a", 0.458, 0.5471, 0.7352], ["H", "2a", 0.4627, 0.6176, 0.0996], ["O", "2a", 0.0618, 0.8742, 0.121], ["O", "2a", 0.1156, 0.0729, 0.2464], ["O", "2a", 0.2824, 0.7311, 0.9011], ["O", "2a", 0.419, 0.9339, 0.9537], ["N", "2a", 0.041, 0.0176, 0.8405]], "relaxed_in": "r²SCAN+rVV10", "starting_structure": "a measured one from the Crystallography Open Database"}, "ground_state": {"method": "r²SCAN+rVV10", "program": "our DFT code", "energy_above_hull_meV_per_atom": 197, "magnetic_order": "none"}, "notes_on_the_results": {"notes": ["The basins leave out 3% of the cell, where the density is under 0.001 electrons per bohr³.", "The remaining notes are on the crystal's structure and ground state.", "Its volume ends 6% smaller than in the measured structure from which it began. The calculation leaves out thermal and zero-point expansion."]}, "run_times": {"this_property": ["Our DFT code, r²SCAN+rVV10 single point with Bader charges (74 atoms, 60 k-points): 58 s on 16 vCPUs (Intel Xeon)."]}}